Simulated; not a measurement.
{"formula": "Sr2SiTe2Se2", "space_group": "P2_1/m", "property": "electronic permittivity and Born charges", "method": {"name": "HSE06 perturbation theory, with the ions held, on the structure from r²SCAN+rVV10", "program": "dft", "known_error": "In our tests of HSE06 on 19 crystals without moments, the electronic permittivity was typically 2% from the measured one, and at worst 35% too low."}, "notes": ["The indices and the reflectance, at normal incidence, hold well below the gap and above the vibrations, and the polarisability is by Clausius and Mossotti's relation. A single permittivity is a mean over directions, and the single index and the reflectance follow from the mean electronic permittivity. The principal indices are listed lowest first, and the birefringence is their spread.", "Tensors have x along a and y in the plane of a and b, and a Born tensor is that of the atom at its site's listed position, with a row for each direction of the field. An element's sites are numbered in the structure's order.", "The structure's stability wasn't tested in HSE06.", "The values leave out spin–orbit coupling.", "The remaining notes are on the crystal's structure and ground state.", "The gap in r²SCAN+rVV10 is typically 20 to 30% too narrow, by our tests."], "caution": "Some of these results are doubtful; see the notes after them.", "structure": {"cell": {"a": 7.269, "b": 7.02, "c": 8.689, "beta": 107.37}, "sites": [["Sr", "2e", 0.2194, 0.25, 0.0527], ["Sr", "2e", 0.2267, 0.25, 0.5581], ["Si", "2e", 0.7797, 0.25, 0.6942], ["Te", "2e", 0.6016, 0.25, 0.9002], ["Te", "2e", 0.6013, 0.25, 0.4008], ["Se", "4f", 0.0119, 0.4998, 0.2525]], "relaxed_in": "r²SCAN+rVV10", "starting_structure": "a calculated one, made by putting other elements into a structure from the Materials Project or the Crystallography Open Database and relaxing it with the learned potential PET-OMat"}, "values": {"electronic_permittivity": 5.97, "refractive_index": 2.44, "principal_refractive_indices": [2.411, 2.417, 2.503], "birefringence": 0.092, "reflectance_below_the_gap": 0.176, "electronic_polarisability_Å3_per_formula_unit": 31.5, "electronic_permittivity_tensor": [[5.85, 0, -0.12], [0, 5.84, 0], [-0.12, 0, 6.23]], "born_charges_e": [{"site": "Sr1", "mean": 2.83, "tensor": [[2.59, 0, 0.3], [0, 2.69, 0], [0.04, 0, 3.21]]}, {"site": "Sr2", "mean": 2.45, "tensor": [[2.76, 0, -0.23], [0, 2.59, 0], [0.02, 0, 2.0]]}, {"site": "Si", "mean": 2.34, "tensor": [[2.3, 0, -0.2], [0, 1.88, 0], [-0.18, 0, 2.83]]}, {"site": "Te1", "mean": -2.03, "tensor": [[-2.51, 0, 0.58], [0, -1.54, 0], [0.82, 0, -2.04]]}, {"site": "Te2", "mean": -1.89, "tensor": [[-1.6, 0, -0.37], [0, -1.49, 0], [-0.64, 0, -2.59]]}, {"site": "Se", "mean": -1.85, "tensor": [[-1.77, -0.03, -0.04], [-0.12, -2.06, -0.07], [-0.03, 0, -1.71]]}]}, "ground_state": {"method": "r²SCAN+rVV10", "program": "dft", "energy_above_hull_meV_per_atom": 0, "magnetic_order": "none"}, "notes_on_the_results": {"notes": ["Those differ slightly, which adds to the error of any difference between the runs, and can by itself fail a check.", "The field's first k-mesh was too coarse, so HSE06's response is from a finer one.", "Where the gap without exact exchange is narrow or closed, as it is here, HSE06's electronic permittivity can be far off."]}, "run_times": {"this_property": ["HSE06 single point (14 atoms, 18 k-points): 20 s on 16 vCPUs (AMD EPYC).", "HSE06 DFPT permittivity and Born charges with their ground state (14 atoms, 18 k-points): 14 min on 32 vCPUs (Intel Xeon).", "r²SCAN DFPT permittivity and Born charges with their ground state (14 atoms, 18 k-points): 2.0 min on 16 vCPUs (Intel Xeon).", "r²SCAN DFPT permittivity and Born charges with their ground state (14 atoms, 36 k-points, 100-point k-mesh for the density and further k-points of its own for the field's response): 3.2 min on 16 vCPUs (Intel Xeon).", "HSE06 DFPT permittivity and Born charges with their ground state (14 atoms, 40 k-points, further k-points of its own for the field's response): 7.2 min on 32 vCPUs (Intel Xeon).", "Together these used 13 vCPU-hours."]}}